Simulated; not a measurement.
{"formula": "CaZnF4", "space_group": "I4_1/a", "property": "refractive index and optical absorption", "method": {"name": "r²SCAN by independent particles, moved to HSE06's gap, without excitons, local fields, phonons or spin–orbit coupling", "program": "dft", "known_error": "In our tests on 54 crystals with direct gaps over 1.2 eV, it missed the refractive index measured below the gap by 3% on average, while Abbe numbers were about a quarter too high, and absorption near the edge was often only half the measured."}, "notes": ["The onsets rest on HSE06's gap, which is too narrow in such halides, and leave out excitons, which lower a real edge and so take back part of that error. In our tests on five, that gap lay from 1.5 eV under the measured edge of absorption to 0.3 above it.", "The remaining notes are on the crystal's structure and ground state.", "The gap of a halide in r²SCAN is typically 25 to 35% too narrow, by our tests."], "caution": "The crystal's structure or ground state is in some doubt; see the notes after the results.", "structure": {"origin_choice": 2, "cell": {"a": 5.257, "c": 10.987}, "sites": [["Ca", "4a", 0, 0.25, 0.125], ["Zn", "4b", 0, 0.25, 0.625], ["F", "16f", 0.1794, 0.0096, 0.2857]], "relaxed_in": "r²SCAN", "starting_structure": "a measured one from the Crystallography Open Database"}, "values": {"refractive_index_at_long_wavelengths": 1.47, "electronic_permittivity": 2.17, "refractive_index_at_589_nm": 1.48, "birefringence_at_long_wavelengths": 0.006, "birefringence_at_589_nm": 0.007, "abbe_number": 97, "onset_of_direct_absorption_at_1_per_μm_eV": 7.83, "onset_above_band_gap_eV": 0.07, "onset_of_direct_absorption_at_10_per_μm_eV": 8.6, "direct_absorption_at_589_nm_per_μm": 0, "efficiency_of_an_ideal_solar_cell_0.5_μm_thick_by_direct_absorption_percent": 0.0}, "measured": ["Measured: refractive index 1.465 (at 589 nm, in the basal plane).", "Measured: refractive index 1.455 (at 589 nm, least principal value)."], "ground_state": {"method": "r²SCAN", "program": "dft", "energy_above_hull_meV_per_atom": 13, "magnetic_order": "none"}, "notes_on_the_results": {"notes": ["Every transition is moved up by 1.71 eV, which makes the least direct gap 7.76 eV, as in HSE06. That is also its band gap.", "The transition across r²SCAN's least direct gap, at Γ, is allowed: its Kane energy 2|p|²/m is 1.1 eV, as a mean over polarisations (0.00 across c and 3.3 along c).", "Some polarisation reaches 1 per μm at 7.77 eV, and at 8.01 eV all of them do, a spread of 0.24 eV. By axis, it is first reached at 8.01 eV across c and 7.77 eV along c.", "Up to 15 eV, the mean ε₂, smoothed, has peaks of 0.98 at 10.6 eV and 2.8 at 13.7 eV.", "The remaining notes are on the crystal's structure and ground state.", "Learned potentials relaxed some other structures of this formula and put them higher, and DFT didn't calculate them, so one may still be lower."]}, "run_times": {"this_property": ["HSE06 single point (12 atoms, 32 k-points): 15 s on 16 vCPUs (Intel Xeon).", "r²SCAN single point with independent-particle optics, 2 runs (12 atoms, 128 k-points): 6 s (1 k-point for the optics, 35 empty bands) and 70 s (47 empty bands) on 4 vCPUs (AMD EPYC).", "Together these used 9.1 vCPU-minutes."]}}